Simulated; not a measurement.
{"material": "amorphous SiO₂/largely crystalline HfO₂ with an oxide layer of 50% Ca and 50% Y", "family": "dipole layers between amorphous silica and largely crystalline hafnia", "design": {"dopant": "Ca", "codopant": "Y", "share": 50}, "added_cations_1e14_per_cm2": {"Ca": 3.63, "Y": 3.63}, "method": "Learned potentials made this structure. NEP89 quenched the two films, and PET-MAD relaxed them, and then, with every mass set to 25 u, melted the middle of the stack at 5000 K, held it at 3200 K for 4.5 ps, cooled it to 1400 K in 9 ps and then to 100 K, and relaxed it. r²SCAN at 500 eV (PAW, Γ point, dipole correction) then relaxed it for up to 12 steps, towards 0.12 eV/Å. Atoms tagged 0 stayed where the potentials put them, and those tagged 2 moved as one body. The undoped stacks' and crystalline oxides' values were calculated beforehand in the DFT code, with the same PAW files. A threshold shift is the vacuum step of a blank, which is the same stack with a layer of HfO₂, less this stack's.", "check_against_measurements": "This method missed its check: for six elements, differences between mean shifts were 0.32 V off, where 0.25 was allowed and predicting no change gives 0.44. That supports a large change's direction, and not its size. The other quantities are unchecked. No measured shift was compared for Ca. Measured with Y alone, in other stacks: −0.14 V for 0.1 nm of its oxide, and −0.22 V for 0.7 nm (Zheng et al., IEEE Transactions on Electron Devices, 2022).", "limits": "There is no silicon channel, gate metal or fixed charge, and the layer was put at the interface by hand. The potentials have no explicit long-range electrostatics. PET-MAD's energies favour large dipoles more than r²SCAN's do, so it probably exaggerates differences between layers. The slab's free faces can set its gap. The melt's height is fixed by an assumed volume for each oxide, which the added thickness mostly repeats.", "note": "This is one small glass. Its step scatters from glass to glass by 0.6 to 1.2 V, depending on the layer, so only the mean of many is a prediction. A state's shares are as the DFT code divides it among the atoms, and another division would give other shares.", "zero_of_the_shifts": "The blank only adds HfO₂ to HfO₂, which should shift nothing, yet its vacuum step lies 0.26 ± 0.05 V from that of the stack with no layer, for an unknown cause. So the zero of these shifts is unsure by about that much, and those from the blank were mostly more negative than the measured ones.", "threshold_shift_of_all_cells_V": {"mean": -0.735, "standard_error": 0.08, "cells": 128, "mean_from_the_stack_with_no_layer": -0.47}, "r2SCAN": {"vacuum_step_hafnia_less_silica_eV": -2.679, "slab_gap_eV": 3.017, "highest_filled_state_shares": {"Si": 0.03, "O": 0.95, "Hf": 0.0, "Y": 0.0, "Ca": 0.02}, "lowest_empty_state_shares": {"Si": 0.0, "O": 0.39, "Hf": 0.61, "Y": 0.0, "Ca": 0.0}, "threshold_shift_V": 0.884, "largest_force_left_eV_per_angstrom": 0.238, "dopants": {"Ca": {"effective_coordination_number": 4.04, "oxygen_bond_angstrom": 2.268, "share_of_its_oxygens_on_Si": 0.67, "share_of_its_oxygens_on_Hf": 0.33}, "Y": {"effective_coordination_number": 6.46, "oxygen_bond_angstrom": 2.319, "share_of_its_oxygens_on_Si": 0.2, "share_of_its_oxygens_on_Hf": 0.8}}, "Si_O_Si_bridges": 43, "oxygens_on_one_Si": 11, "O_O_bonds": 0}, "structure_from_the_learned_potentials": {"cell_angstrom": [10.5, 10.5, 29.0], "elements": "Si O O Si O O Si O O O O O O O O O O O Si Si O Si O O O O Si Si O O Si O O Si Si O Si O Si Si O O O O Si Si O O O O O O O Si Si O O O Si Si Si O O Si O O O Si O O O Si O O O O Hf O O O O Hf O O O O Hf O O O O O O Hf O Hf O O Hf O O O O Hf Hf Hf Hf Hf O Hf Hf Hf Hf O Hf Hf Hf O Hf O O O O Hf O Hf O O O O O O O O O O Hf O O Hf O Hf O O O O Y O O Y O O Y O O Ca Ca O Ca O Ca Y", "tags": "001001101000110110010000100110111011001001111000011011011100100101110101111211211112112222121222212212221121211121221122111221112212122211222112111111111111111111", "positions_angstrom": [[9.808, 4.388, 6.163], [6.827, 3.411, 7.957], [1.356, 5.725, 12.366], [0.954, 9.727, 6.61], [6.502, 7.398, 5.614], [2.794, 8.223, 9.44], [2.954, 4.435, 9.269], [2.878, 5.903, 8.519], [8.425, 7.744, 9.921], [0.759, 0.532, 5.624], [5.803, 4.938, 6.166], [9.678, 7.114, 7.618], [5.617, 7.563, 14.843], [3.48, 2.052, 11.739], [9.866, 4.404, 7.777], [3.292, 7.452, 12.213], [9.37, 1.112, 12.205], [4.779, 7.23, 7.451], [6.358, 0.833, 6.598], [8.169, 7.625, 11.543], [8.28, 4.0, 5.768], [10.03, 7.358, 6.055], [0.396, 3.266, 5.67], [7.738, 0.859, 7.497], [4.858, 7.447, 10.14], [0.888, 8.255, 5.929], [6.811, 3.658, 6.36], [10.32, 5.7, 11.935], [3.543, 9.888, 11.362], [4.859, 0.7, 7.314], [10.479, 4.066, 9.265], [7.146, 6.494, 11.889], [5.219, 2.839, 13.41], [3.263, 0.778, 7.749], [5.751, 3.114, 9.319], [3.108, 4.407, 10.858], [3.914, 7.117, 8.794], [10.159, 9.804, 7.632], [5.671, 1.839, 14.586], [6.037, 6.415, 6.809], [4.265, 3.652, 8.775], [9.25, 3.339, 15.379], [6.094, 1.621, 9.714], [1.529, 3.784, 8.919], [3.604, 8.315, 10.873], [0.844, 1.93, 6.475], [7.196, 6.24, 7.968], [6.655, 10.052, 5.617], [10.175, 5.834, 5.488], [1.218, 0.808, 10.999], [10.202, 5.266, 10.361], [2.39, 1.992, 7.038], [9.685, 7.185, 12.132], [2.86, 0.829, 10.88], [7.415, 8.677, 6.011], [7.864, 9.09, 12.171], [10.009, 2.802, 10.182], [3.196, 0.976, 9.324], [9.21, 0.554, 8.144], [8.287, 7.394, 8.386], [10.171, 1.331, 10.847], [6.299, 2.237, 5.753], [8.869, 8.301, 5.367], [2.759, 6.121, 13.029], [10.222, 1.77, 7.675], [5.587, 3.777, 10.932], [6.184, 2.756, 15.959], [4.206, 3.569, 11.873], [7.6, 8.695, 7.654], [9.2, 0.455, 9.765], [2.43, 9.941, 7.278], [9.189, 4.794, 14.615], [2.69, 9.245, 16.212], [8.18, 8.244, 18.233], [9.866, 0.693, 15.829], [6.293, 9.039, 23.622], [6.132, 3.915, 17.77], [2.802, 5.426, 19.953], [2.795, 9.041, 23.624], [9.785, 5.87, 19.671], [6.221, 7.962, 19.772], [4.754, 9.088, 15.675], [7.743, 5.484, 14.769], [4.539, 6.636, 21.619], [6.261, 2.758, 19.435], [8.093, 3.051, 17.743], [4.538, 2.638, 23.196], [9.791, 6.6, 23.58], [1.041, 9.36, 21.81], [2.791, 3.786, 23.633], [7.52, 5.656, 17.673], [6.289, 1.345, 23.566], [1.31, 2.957, 17.53], [2.792, 10.476, 22.09], [1.034, 1.39, 21.611], [6.293, 10.476, 22.093], [4.537, 1.385, 21.61], [2.799, 0.21, 19.974], [9.793, 10.48, 22.096], [9.793, 9.043, 23.628], [9.628, 8.394, 15.696], [4.542, 9.358, 21.804], [8.042, 1.389, 21.614], [4.543, 7.892, 23.2], [1.013, 1.621, 19.496], [8.156, 1.75, 19.499], [1.039, 2.638, 23.2], [2.844, 4.124, 18.303], [6.286, 3.787, 23.623], [1.202, 6.744, 19.488], [7.833, 6.642, 19.452], [8.176, 1.779, 16.05], [8.044, 7.892, 23.201], [2.906, 7.929, 19.701], [6.29, 5.226, 22.099], [2.79, 5.227, 22.106], [4.606, 6.754, 19.424], [10.148, 5.606, 15.685], [1.042, 7.894, 23.205], [9.789, 1.347, 23.571], [6.248, 5.425, 19.965], [2.529, 6.564, 14.562], [4.546, 5.335, 17.925], [9.791, 5.23, 22.107], [8.045, 6.638, 21.618], [2.818, 9.404, 18.309], [7.918, 0.538, 17.863], [6.34, 0.294, 19.983], [8.042, 4.112, 21.813], [8.046, 9.361, 21.808], [9.908, 2.865, 19.502], [2.792, 6.599, 23.577], [2.743, 2.755, 19.79], [2.787, 1.345, 23.561], [1.041, 4.113, 21.818], [6.295, 6.596, 23.571], [6.353, 9.481, 18.405], [9.776, 0.3, 19.883], [4.537, 4.109, 21.808], [8.04, 2.64, 23.2], [9.789, 3.789, 23.633], [4.515, 1.579, 19.484], [0.899, 8.211, 18.143], [1.037, 6.641, 21.623], [4.635, 8.185, 17.751], [4.549, 0.124, 18.072], [7.648, 7.319, 15.998], [4.655, 0.591, 14.962], [1.267, 0.313, 17.95], [9.961, 4.294, 17.608], [7.194, 1.128, 14.386], [3.866, 4.871, 13.013], [9.773, 9.704, 17.566], [9.64, 4.698, 13.063], [1.416, 5.633, 17.786], [7.245, 0.566, 11.184], [1.745, 1.163, 16.019], [4.309, 2.828, 17.796], [5.99, 5.656, 13.386], [6.597, 9.384, 16.392], [9.09, 10.039, 13.764], [1.104, 7.228, 15.965]]}, "structure_after_r2SCAN": {"cell_angstrom": [10.5, 10.5, 29.0], "elements": "Si O O Si O O Si O O O O O O O O O O O Si Si O Si O O O O Si Si O O Si O O Si Si O Si O Si Si O O O O Si Si O O O O O O O Si Si O O O Si Si Si O O Si O O O Si O O O Si O O O O Hf O O O O Hf O O O O Hf O O O O O O Hf O Hf O O Hf O O O O Hf Hf Hf Hf Hf O Hf Hf Hf Hf O Hf Hf Hf O Hf O O O O Hf O Hf O O O O O O O O O O Hf O O Hf O Hf O O O O Y O O Y O O Y O O Ca Ca O Ca O Ca Y", "tags": "001001101000110110010000100110111011001001111000011011011100100101110101111211211112112222121222212212221121211121221122111221112212122211222112111111111111111111", "positions_angstrom": [[9.808, 4.388, 6.163], [6.827, 3.411, 7.957], [1.312, 5.697, 12.617], [0.954, 9.727, 6.61], [6.502, 7.398, 5.614], [2.818, 8.267, 9.36], [2.945, 4.428, 9.218], [2.878, 5.903, 8.519], [8.599, 7.898, 9.841], [0.759, 0.532, 5.624], [5.803, 4.938, 6.166], [9.678, 7.114, 7.618], [5.604, 7.395, 14.144], [3.256, 2.094, 11.673], [9.866, 4.404, 7.777], [3.135, 7.463, 12.091], [9.46, 1.232, 12.198], [4.779, 7.23, 7.451], [6.358, 0.833, 6.598], [8.38, 7.724, 11.427], [8.28, 4.0, 5.768], [10.03, 7.358, 6.055], [0.396, 3.266, 5.67], [7.738, 0.859, 7.497], [4.831, 7.422, 10.173], [0.888, 8.255, 5.929], [6.811, 3.658, 6.36], [10.423, 5.786, 11.803], [3.498, 9.891, 11.353], [4.859, 0.7, 7.314], [10.563, 4.106, 9.208], [7.503, 6.482, 11.689], [5.081, 2.816, 13.057], [3.263, 0.778, 7.749], [5.761, 3.154, 9.308], [3.013, 4.431, 10.817], [3.914, 7.117, 8.794], [10.159, 9.804, 7.632], [5.517, 1.697, 14.116], [6.037, 6.415, 6.809], [4.265, 3.652, 8.775], [9.362, 3.276, 14.869], [6.097, 1.701, 9.829], [1.57, 3.734, 8.798], [3.564, 8.343, 10.812], [0.844, 1.93, 6.475], [7.196, 6.24, 7.968], [6.655, 10.052, 5.617], [10.175, 5.834, 5.488], [1.162, 0.707, 10.925], [10.473, 5.398, 10.23], [2.39, 1.992, 7.038], [9.93, 7.346, 12.019], [2.796, 0.809, 10.832], [7.415, 8.677, 6.011], [7.998, 9.126, 12.111], [10.082, 2.897, 10.184], [3.226, 0.966, 9.318], [9.21, 0.554, 8.144], [8.287, 7.394, 8.386], [10.173, 1.405, 10.792], [6.299, 2.237, 5.753], [8.869, 8.301, 5.367], [2.817, 6.134, 12.998], [10.222, 1.77, 7.675], [5.523, 3.942, 10.864], [6.043, 2.564, 15.474], [4.118, 3.551, 11.789], [7.6, 8.695, 7.654], [9.179, 0.531, 9.769], [2.43, 9.941, 7.278], [9.037, 4.726, 14.176], [2.509, 9.196, 15.56], [8.072, 8.299, 17.554], [9.744, 0.653, 15.2], [6.177, 9.152, 22.932], [6.021, 3.948, 17.082], [2.705, 5.536, 19.289], [2.678, 9.154, 22.934], [9.67, 5.959, 19.031], [6.087, 8.063, 19.07], [4.585, 8.835, 14.97], [7.5, 5.16, 14.372], [4.423, 6.749, 20.93], [6.126, 2.843, 18.756], [7.973, 3.066, 17.07], [4.422, 2.751, 22.506], [9.675, 6.713, 22.891], [0.925, 9.473, 21.121], [2.675, 3.9, 22.943], [7.461, 5.674, 17.08], [6.173, 1.458, 22.877], [1.126, 3.089, 16.981], [2.676, 10.588, 21.4], [0.917, 1.503, 20.921], [6.177, 10.589, 21.404], [4.421, 1.498, 20.92], [2.647, 0.323, 19.284], [9.676, 10.593, 21.407], [9.677, 9.156, 22.938], [9.595, 8.425, 15.108], [4.426, 9.471, 21.115], [7.926, 1.502, 20.924], [4.427, 8.005, 22.51], [0.895, 1.724, 18.803], [7.997, 1.784, 18.8], [0.923, 2.751, 22.511], [2.728, 4.218, 17.67], [6.17, 3.9, 22.933], [1.106, 6.858, 18.843], [7.708, 6.745, 18.787], [8.092, 1.771, 15.367], [7.928, 8.005, 22.511], [2.801, 8.039, 18.991], [6.173, 5.34, 21.41], [2.674, 5.34, 21.416], [4.488, 6.844, 18.729], [9.859, 5.724, 15.193], [0.926, 8.007, 22.516], [9.673, 1.46, 22.881], [6.124, 5.539, 19.312], [2.8, 6.684, 14.503], [4.455, 5.388, 17.274], [9.675, 5.343, 21.417], [7.928, 6.751, 20.928], [2.689, 9.518, 17.572], [7.77, 0.558, 17.138], [6.252, 0.378, 19.284], [7.926, 4.225, 21.124], [7.929, 9.474, 21.118], [9.738, 2.929, 18.899], [2.676, 6.712, 22.887], [2.623, 2.865, 19.151], [2.671, 1.458, 22.872], [0.924, 4.226, 21.129], [6.178, 6.709, 22.881], [6.222, 9.536, 17.667], [9.659, 0.366, 19.18], [4.421, 4.222, 21.118], [7.923, 2.754, 22.51], [9.673, 3.902, 22.943], [4.379, 1.654, 18.796], [0.747, 8.31, 17.536], [0.921, 6.754, 20.933], [4.496, 8.21, 17.05], [4.437, 0.179, 17.426], [7.604, 7.295, 15.281], [4.573, 0.394, 14.333], [1.16, 0.453, 17.222], [9.747, 4.414, 17.134], [7.049, 1.166, 13.735], [3.838, 4.856, 12.943], [9.663, 9.758, 16.949], [9.524, 4.723, 12.644], [1.28, 5.726, 17.173], [7.279, 0.707, 11.376], [1.269, 1.574, 15.312], [4.15, 2.899, 17.138], [6.029, 5.517, 12.72], [6.426, 9.264, 15.686], [9.727, 9.762, 13.263], [0.985, 7.261, 15.462]]}, "run_times": ["melt and quench of 2 cells with the learned potential PET-MAD, 64 runs (162 atoms): 2,284 to 5,014 s each on 4 vCPUs (AMD EPYC, Intel Xeon).", "r²SCAN relaxation, 128 runs (162 atoms): 101 to 951 s each on 16 vCPUs (AMD EPYC, Intel Xeon).", "HSE06 single point, 4 runs (162 atoms): 421 to 576 s each on 16 vCPUs (AMD EPYC)."]}